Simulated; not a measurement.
{"formula": "Sr2ScAlS5", "space_group": "Cmc2_1", "property": "large polarons", "method": {"name": "r²SCAN, by Fröhlich's model and Feynman's solution of it, from the band masses, the Born charges and the vibrations at Γ", "program": "dft", "known_error": "In our tests on six simple semiconductors and halides, the electrons' coupling lay within 20% of the value that follows from measurements in five (listed by Devreese, arXiv:cond-mat/0004497) and was half of it in CuCl (whose measured phonon we took from memory), and holes, edges of d or f bands and compounds of Pb, Bi or Po weren't tested."}, "notes": ["Masses are in electron masses, at the polar phonons' energy from each band edge, and α is the Fröhlich coupling. The model leaves out short-range forces, which can trap a carrier whatever its α.", "Here k is in the reciprocal vectors of the cell that is given.", "The remaining notes are on the crystal's structure and ground state.", "The gap in r²SCAN is typically 20 to 30% too narrow, by our tests."], "values": {"electron_frohlich_coupling": 2.1, "electron_polaron_binding_meV": 74, "electron_polaron_mass_m_e": 1.0, "hole_frohlich_coupling": 2.8, "hole_polaron_binding_meV": 101, "hole_polaron_mass_m_e": null, "mean_longitudinal_polar_phonon_meV": 34}, "structure": {"cell": {"a": 3.864, "b": 17.317, "c": 12.316}, "sites": [["Sr", "4a", 0, 0.1164, 0], ["Sr", "4a", 0, 0.1298, 0.3616], ["Sc", "4a", 0, 0.2101, 0.6544], ["Al", "4a", 0, 0.4393, 0.2479], ["S", "4a", 0, 0.0495, 0.647], ["S", "4a", 0, 0.2919, 0.0176], ["S", "4a", 0, 0.3132, 0.3019], ["S", "4a", 0, 0.3516, 0.6769], ["S", "4a", 0, 0.5007, 0.4039]], "relaxed_in": "r²SCAN", "starting_structure": "a calculated one from the Alexandria database"}, "ground_state": {"method": "r²SCAN", "program": "dft", "energy_above_hull_meV_per_atom": 12, "magnetic_order": "none"}, "notes_on_the_results": {"notes": ["ε∞ is 5.09 and ε₀ is 13.0, and 1/ε∞ − 1/ε₀, as a mean over directions, is 0.120. The longitudinal polar modes that screen most lie between 14 and 54 meV. One mean stands for them only roughly.", "Electrons, at the zone-boundary point k = (0, 1, 0): the conductivity mass is 0.65, and α uses ⟨√m⟩² = 0.72. Summed over the polar modes, α is 2.10, and with a mean phonon of 34 meV the length √(ħ/2mω) is 12.5 Å. The polaron is bound by 73.8 meV, and its mass is 1.0. With the band's anisotropy, the coupling adds to the polaron's mass, to first order, as α = 2.38 would in a round band. By direction and band, the masses run from about 0.37 to 2.0 or more, so one mass stands for them only roughly.", "Holes, at Γ: the conductivity mass is 1.2, and α uses ⟨√m⟩² = 1.3. Summed over the polar modes, α is 2.80, and with a mean phonon of 35 meV the length √(ħ/2mω) is 9.2 Å. The polaron is bound by 101 meV, and its mass is 2.6. With the band's anisotropy, the coupling adds to the polaron's mass, to first order, as α = 3.85 would in a round band. By direction and band, the masses run from about 0.29 to 3.0 or more, so one mass stands for them only roughly. The band is no ellipsoid, and by a rough estimate its warping could change the polaron's mass by over a fifth. So the polaron's mass counts as no value.", "Each band within 0.12 eV of an edge is calculated out to 0.4 Å⁻¹ from it, and interpolated smoothly between the calculated directions. The conductivity mass is from the carriers' mean squared speed in those bands, by Boltzmann's weights. Their kT is set to two fifths of the phonons' energy, so that a parabolic band's current would be carried at that energy.", "For the coupling and the range of masses, a band is taken as a parabola in each direction, which understates α and the polaron's mass where it flattens further out. Where it doesn't reach the phonons' energy, the parabola is fitted where it comes nearest to that, and is rough. In the coupling, a split-off band counts by its Boltzmann factor at 300 K, or is left out if it's over 0.04 eV away and flat in some direction. A polaron's mass is the conductivity mass times the factor that Feynman's whole solution gives for the ellipsoid that best fits its band."]}, "run_times": {"this_property": ["r²SCAN DFPT Γ-point phonons, permittivity and Born charges with their ground state (18 atoms, 81 k-points, further k-points of its own for the field's response): 4.1 min on 16 vCPUs (Intel Xeon).", "r²SCAN single point with band energies, 2 runs (18 atoms, 24 k-points, bands at 56 k-points): 31 to 32 s each on 16 vCPUs (Intel Xeon).", "Together these used 83 vCPU-minutes."]}}